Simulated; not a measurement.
{"formula": "Sc12In3Ga", "space_group": "P4/mmm", "property": "relaxed structure and formation energy", "method": {"name": "r²SCAN", "program": "dft", "known_error": "On alloys and other crystals with few anions or none in our tests, it missed measured formation enthalpies by 0.05 eV per atom and volumes by 1.5% on average. Its competing phases and elements may have used any of our builds. Put on one zero, their energies agreed within 0.13 meV per atom in nine of ten, but about one magnetic run in fifty ended in another state."}, "notes": ["A learned potential took the relaxation's first steps, and DFT finished it. No distortion of lower symmetry was looked for, except any that an order of spins or orbitals brings, so the crystal may be unstable against one.", "The hull is built from a list of measured and predicted phases of these elements, in the same method. Most of those were relaxed by a learned potential and then loosely by DFT, which in a few left the potential's cell as it was.", "In our tests the cohesive energies of 22 transition metals missed by 0.4 eV per atom on average, and a compound carries its elements' errors in proportion.", "The states at the Fermi level are averaged over about 0.1 eV.", "A label such as Sc1 counts that element's sites, in the structure's order.", "The formation energy is relative to hcp Sc (ferromagnetic in r²SCAN, unlike the real metal; the moments lower that metal by about 40 meV per Sc atom), tetragonal In and α-Ga.", "Our list of phases has no other structure of this formula, so none was compared.", "r²SCAN can give a metal moments that are too large, or that the real one lacks, and can choose the wrong order."], "structure": {"cell": {"a": 4.493, "c": 17.961}, "sites": [["Sc", "1a", 0, 0, 0], ["Sc", "1b", 0, 0, 0.5], ["Sc", "2g", 0, 0, 0.2532], ["Sc", "4i", 0, 0.5, 0.1267], ["Sc", "4i", 0, 0.5, 0.3804], ["In", "1c", 0.5, 0.5, 0], ["In", "2h", 0.5, 0.5, 0.253], ["Ga", "1d", 0.5, 0.5, 0.5]], "relaxed_in": "r²SCAN", "before_relaxation": {"source": "a calculated one from the Alexandria database", "space_group": "P4/mmm", "cell": {"a": 4.493, "c": 17.941}, "sites": [["Sc", "1a", 0, 0, 0], ["Sc", "1b", 0, 0, 0.5], ["Sc", "2g", 0, 0, 0.2537], ["Sc", "4i", 0, 0.5, 0.1268], ["Sc", "4i", 0, 0.5, 0.3811], ["In", "1c", 0.5, 0.5, 0], ["In", "2h", 0.5, 0.5, 0.2533], ["Ga", "1d", 0.5, 0.5, 0.5]]}}, "values": {"formation_energy_eV_per_atom": -0.359, "energy_above_hull_meV_per_atom": 29, "cohesive_energy_eV_per_atom": 4.01, "band_gap_eV": 0.0, "states_at_fermi_level_per_eV_per_atom": 0.62, "unenhanced_sommerfeld_coefficient_mJ_per_K2_per_mol_of_atoms": 1.46, "density_g_per_cm3": 4.37, "volume_Å3_per_atom": 22.66, "magnetic_order": "ferromagnetic", "kind_of_order_is_decided_in_this_method": true, "net_moment_μB_per_formula_unit": 7.55, "dimensions_of_bonding": 3, "is_polar": false, "nearest_neighbours_Å": {"Sc–Ga": 3.11, "Sc–Sc": 3.11, "Sc–In": 3.18}, "neighbours": {"Sc1, Sc3 and Sc4": "4 In at 3.18 to 3.20 Å and 8 Sc at 3.18 to 3.20 Å [cuboctahedron]", "Sc2": "8 Sc at 3.11 Å and 4 Ga at 3.18 Å [cuboctahedron]", "Sc5": "8 Sc (2 at 3.11, 4 at 3.18 and 2 at 3.20 Å), 2 Ga at 3.11 Å and 2 In at 3.21 Å [cuboctahedron]", "In1 and In2": "12 Sc at 3.18 to 3.21 Å [cuboctahedron]", "Ga": "12 Sc (8 at 3.11 and 4 at 3.18 Å) [cuboctahedron]"}, "lowest_mixture_of_other_formulas": [{"formula": "Sc3In", "space_group": "P6_3/mmc", "share_of_atoms": 0.75, "formation_energy_eV_per_atom": -0.382, "structure_is_from": "the Materials Project"}, {"formula": "Sc2Ga", "space_group": "P6_3/mmc", "share_of_atoms": 0.188, "formation_energy_eV_per_atom": -0.543, "structure_is_by_analogy": true}, {"formula": "Sc", "share_of_atoms": 0.062}], "energy_above_that_mixture_meV_per_atom": 29}, "run_times": {"relaxation_and_ground_state": ["The learned potential PET-MAD, first guess at the structure, which DFT may not use (16 atoms): 12 s on 4 vCPUs (Intel Xeon).", "r²SCAN single point, 2 runs (16 atoms): 22 s (144 k-points, light settings) and 25 s (32 k-points, spin-polarised) on 4 vCPUs (AMD EPYC).", "r²SCAN single point, 36 runs (spin-polarised): from 11 s (16 atoms, 144 k-points, light settings) to 1.8 min (32 atoms, 72 k-points, light settings) on 16 vCPUs (AMD EPYC), summing to 24 min.", "r²SCAN relaxation, 3 runs (16 atoms, 144 k-points, spin-polarised): from 19 s (2 steps) to 26 s (4 steps) on 16 vCPUs (AMD EPYC), summing to 66 s.", "r²SCAN single point, 2 runs (16 atoms, 144 k-points, spin-polarised, light settings): 24 s to 3.3 min each on 16 vCPUs (AMD EPYC).", "r²SCAN single point with band energies (16 atoms, 676 k-points, bands at 77 k-points, spin-polarised): 61 s on 16 vCPUs (AMD EPYC).", "Together these used 7.9 vCPU-hours."]}}